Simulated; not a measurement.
{"formula": "Sc2CoGa8", "space_group": "P4/mmm", "property": "Bader charges", "method": {"name": "r²SCAN, with Bader's analysis of the density", "program": "our DFT code", "known_error": "In our tests on over 100 crystals, our DFT code's and VASP's mean charges of an element differed by 0.01 e in the median, and by about 0.3 e at most, in perchlorates, where our DFT code's match a calculation with all the electrons."}, "notes": ["Sites are numbered by element in the order of the structure's list, and are given only where an element's atoms differ by 0.05 e or more.", "A Bader charge is not an oxidation state: in a salt it's usually smaller, and in an alloy it also counts how the atoms share the space.", "Our own script averages the atoms' charges, and gives any maximum of the density on a bond between two like atoms of a non-metal or metalloid to those atoms.", "Electrons between the atoms, as in an electride, count as an atom's unless the density has a maximum there."], "values": {"mean_charges_e": {"Sc": 1.41, "Co": -0.59, "Ga": -0.28}, "charges_of_unlike_sites_e": {"Ga1": -0.47, "Ga2": -0.51, "Ga3": -0.07}, "mean_basin_volumes_Å3": {"Sc": 11.1, "Co": 13.6, "Ga": 17.7}}, "structure": {"cell": {"a": 4.086, "c": 10.644}, "sites": [["Sc", "2g", 0, 0, 0.3089], ["Co", "1a", 0, 0, 0], ["Ga", "2e", 0, 0.5, 0.5], ["Ga", "2h", 0.5, 0.5, 0.3054], ["Ga", "4i", 0, 0.5, 0.1214]], "relaxed_in": "r²SCAN", "starting_structure": "a calculated one from the Materials Project"}, "ground_state": {"method": "r²SCAN", "program": "our DFT code", "energy_above_hull_meV_per_atom": 0, "magnetic_order": "none"}, "run_times": {"this_property": ["Our DFT code, r²SCAN single point with Bader charges (11 atoms, 486 k-points): 27 s on 4 vCPUs (AMD EPYC)."]}}